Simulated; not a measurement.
{"formula": "MgPd6Al", "space_group": "P4/mmm", "property": "electric field gradients and quadrupole couplings", "method": {"name": "r²SCAN", "program": "our DFT code", "known_error": "In our tests on 74 crystals, 83 quadrupole couplings of various elements lay typically 10% from the measured ones, and within 25% four times in five, though small ones can be far off."}, "notes": ["The gradients are for atoms at rest. Vzz is the tensor's principal value of largest size. A coupling is the size of eQVzz/h, for the isotope's tabulated quadrupole moment Q (Stone, IAEA, INDC(NDS)-0833, 2021). A site's number counts its element's sites in the structure's order."], "caution": "Some of these results are doubtful; see the notes after them.", "values": {"sites": {"Mg": {"Vzz_1e21_V_per_m2": -0.09, "asymmetry": 0.0, "isotope": "25Mg", "quadrupole_coupling_size_MHz": 0.412, "highest_NQR_line_MHz": 0.124}, "Pd1": {"Vzz_1e21_V_per_m2": 3.05, "asymmetry": 0.94, "isotope": "105Pd", "quadrupole_coupling_size_MHz": 48.7, "highest_NQR_line_MHz": 13.0}, "Pd2": {"Vzz_1e21_V_per_m2": -3.77, "asymmetry": 0.33, "isotope": "105Pd", "quadrupole_coupling_size_MHz": 60.2, "highest_NQR_line_MHz": 17.7}, "Al": {"Vzz_1e21_V_per_m2": -0.04}}}, "structure": {"cell": {"a": 5.551, "c": 3.852}, "sites": [["Mg", "1a", 0, 0, 0], ["Pd", "2f", 0, 0.5, 0], ["Pd", "4k", 0.2557, 0.2557, 0.5], ["Al", "1c", 0.5, 0.5, 0]], "relaxed_in": "r²SCAN", "starting_structure": "a calculated one from the Alexandria database"}, "ground_state": {"method": "r²SCAN", "program": "our DFT code", "energy_above_hull_meV_per_atom": 29, "magnetic_order": "none"}, "notes_on_the_results": {"notes": ["At Al, a coarser mesh of k-points changes the gradient by 15%.", "By Löwdin's projections, Al's p orbital along the axis of Vzz holds 0.68 electrons, and the two across it 0.73 each on average. These counts move charge from anions to cations, so they compare only between sites with like neighbours, and to about 0.03 electron. In our tests an imbalance of under 0.2 electron followed the gradient poorly.", "The gradient at Pd1 and Pd2 is what is left of large parts that cancel. In our repeats of gradients over 0.3 × 10²¹ V/m² that passed our other checks, our DFT code's and VASP's sizes differed by over a quarter at 3 of 36 sites of Pd and 12 of 55 of Pt.", "At Mg, Pd1 and Pd2, a coarser mesh of k-points may change the gradient by up to a quarter, or by 0.04 × 10²¹ V/m² where it is small.", "At Al the asymmetry comes out as 0.00, with Vzz along c, and 27Al's coupling and highest NQR line as 0.125 and 0.038 MHz. Only Vzz is given as a value, and it shows only that the gradient is near zero, since in a metal so small a one may be mostly the k-mesh's noise.", "Where the asymmetry is near 1, Vzz's sign and axis say little."]}, "run_times": {"this_property": ["Our DFT code, r²SCAN single point with electric field gradients (8 atoms, 3,328 k-points): 16 s on 16 vCPUs (AMD EPYC).", "Our DFT code, r²SCAN single point with electric field gradients (8 atoms, 1,536 k-points): 27 s on 4 vCPUs (AMD EPYC).", "Our DFT code, r²SCAN single point (8 atoms, 784 k-points): 33 s on 4 vCPUs (Intel Xeon).", "Together these used 8.3 vCPU-minutes."]}}